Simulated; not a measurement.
{"formula": "Ba7Ru4O15Cl2", "space_group": "R-3m", "property": "magnetic ground state among collinear orders", "method": {"name": "r²SCAN", "program": "dft", "known_error": "On oxides and halides that come out as metals without a U in our tests, it told rightly whether a magnet has a net moment or is an antiferromagnet in 25 of 44, and gave moments to 32 of 38 that have no magnetic order. Its competing phases and elements may have used any of our builds. Put on one zero, their energies agreed within 0.13 meV per atom in nine of ten, but about one magnetic run in fifty ended in another state."}, "notes": ["The moments are spins alone, and a site's is that within a sphere whose radius is about 0.4 of its atom's shortest bond. That holds only a third to three quarters of a 4d or 5d ion's spin.", "A label such as Ru1 counts that element's sites, in the structure's order.", "The polarisation is averaged over about 0.1 eV.", "Without a U, r²SCAN can turn an insulating oxide or halide with moments into a metal.", "r²SCAN can give a metal moments that are too large, or that the real one lacks, and can choose the wrong order."], "caution": "Some of these results are doubtful; see the notes after them.", "structure": {"cell": {"a": 5.807, "c": 51.894}, "sites": [["Ba", "3a", 0, 0, 0], ["Ba", "6c", 0, 0, 0.0833], ["Ba", "6c", 0, 0, 0.2064], ["Ba", "6c", 0, 0, 0.2866], ["Ru", "6c", 0, 0, 0.3539], ["Ru", "6c", 0, 0, 0.4061], ["O", "9e", 0.5, 0, 0], ["O", "18h", 0.1515, 0.8485, 0.6212], ["O", "18h", 0.1604, 0.8396, 0.4245], ["Cl", "6c", 0, 0, 0.1441]], "relaxed_in": "r²SCAN", "starting_structure": "a measured one from the Crystallography Open Database"}, "values": {"magnetic_order": "ferrimagnetic", "kind_of_order_is_decided_in_this_method": false, "net_moment_μB_per_formula_unit": 2.0, "magnetisation_T": 0.046, "site_moments_μB": {"Ru1": -1.05, "Ru2": 1.4, "O1": -0.25, "O3": 0.21}, "spin_polarisation_at_fermi_level_percent": 100, "whole_band_gap_of_the_insulating_spin_eV": 0.87, "list_of_orders": [{"order": "spins opposed in all of the Ru1–Ru2 pairs at 2.73 Å, none of the Ru1–Ru1 pairs at 3.97 Å and all of the Ru2–Ru2 pairs at 9.71 Å", "energy_meV_per_magnetic_atom": -15.1}, {"order": "the ground state's order (spins opposed in all of the Ru1–Ru2 pairs at 2.73 Å, none of the Ru1–Ru1 pairs at 3.97 Å and none of the Ru2–Ru2 pairs at 9.71 Å)", "energy_meV_per_magnetic_atom": -14.9}, {"order": "spins opposed in half of the Ru1–Ru2 pairs at 2.73 Å, none of the Ru1–Ru1 pairs at 3.97 Å and all of the Ru2–Ru2 pairs at 9.71 Å", "energy_meV_per_magnetic_atom": -7.6}, {"order": "parallel spins", "energy_meV_per_magnetic_atom": 0}, {"order": "spins opposed in half of the Ru1–Ru2 pairs at 2.73 Å, all of the Ru1–Ru1 pairs at 3.97 Å and none of the Ru2–Ru2 pairs at 9.71 Å", "energy_meV_per_magnetic_atom": 100}]}, "ground_state": {"method": "r²SCAN", "program": "dft", "energy_above_hull_meV_per_atom": 0}, "notes_on_the_results": {"notes": ["By their coarse meshes of k-points, the list's energies can be several meV off.", "The magnetic order is undecided, since the lowest states are too close to rank with confidence. One of them has opposed spins and no net moment, and the values are for another. Spins are opposed in all of the Ru1–Ru2 pairs at 2.71 Å. The pairs that O bridges at over 140° are Ru–O–Ru at 3.97 Å (180°), all parallel.", "This is the lowest state found from 19 collinear starts. The list's distances and energies, per Ru, are from rougher runs with fewer k-points, on the structure relaxed from parallel spins. With the two compared states relaxed and with the full k-points, this state lies 16.5 meV per Ru below parallel spins. The list leaves out further states, from 0.0 up.", "The Ru ions lie on a symmetry axis and, by a rough count from the net moment, may have their d level partly filled, and no run started from a Jahn–Teller distortion that alternates from ion to ion. So r²SCAN could have missed a gap that needs such a distortion, or an order of the orbitals or charges.", "It is a half-metal, with its gap in the minority spin.", "The ground state leaves out spin–orbit coupling, which is strong on Ru, and can change or remove the moments, and with them the order and any gap."]}}